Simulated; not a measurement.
{"series": "Capture at the levels of Ge_C–N_C in diamond", "what_changes": "the charge", "about": "These values are gathered from the members' own records, and the series may have further members that aren't given here. A pair of members is compared in the methods that have both. The methods disagree on it if two put it in opposite orders, each by more than any stated margin, and it's otherwise too close to tell if one is within that margin. Signs are counted likewise. A percentage is null where the mean size is within the margin. Agreement between methods doesn't show that they're right.", "quantities": [{"quantity": "the level above the valence band, in eV", "methods_and_checks": ["DFT, in supercells of 120 to 224 sites, with the screened hybrid HSE06, r²SCAN with 1/ε∞ of exact exchange (DD-r²SCAN), the middle-range hybrid HISS and plain r²SCAN. Each has its own band edges and its own curves, along the line between the two charges' minima. A small v is a vacancy. HSE06's levels passed their lab check, missing 55 measured ones, mostly in Si, Ge and GaN, by 0.13 eV on average (10% of the gap), while HISS's and r²SCAN's failed it. HSE06's differences within a host missed by 0.14 eV, nearly their own mean size, its only three in oxides were about 0.4 eV too shallow, and no gate oxide or silicon nitride was checked."], "members": [{"member": "(+1/0)", "note": "Its own record has further notes.", "HSE06": 3.61, "DD-r²SCAN": 3.58, "HISS": 3.94, "r²SCAN": 2.94}, {"member": "(0/-1)", "HSE06": 4.34, "DD-r²SCAN": 4.56, "HISS": 4.84, "r²SCAN": 3.83}], "agreement": {"margin": 0.03, "all methods": {"on_each_member's_sign": {"agree": 2, "disagree": 0}, "on_each_pair's_order": {"disagree": 0}}, "DD-r²SCAN against HSE06": {"on_each_member's_sign": {"agree": 2, "disagree": 0}, "on_each_pair's_order": {"disagree": 0}, "mean_difference": 0.095, "mean_absolute_difference_as_percent_of_the_mean_size": 3.1, "mean_absolute_difference_in_changes_between_members_as_percent_of_their_mean_size": 34.2}, "HISS against HSE06": {"on_each_member's_sign": {"agree": 2, "disagree": 0}, "on_each_pair's_order": {"disagree": 0}, "mean_difference": 0.415, "mean_absolute_difference_as_percent_of_the_mean_size": 10.4, "mean_absolute_difference_in_changes_between_members_as_percent_of_their_mean_size": 23.3}, "r²SCAN against HSE06": {"on_each_member's_sign": {"agree": 2, "disagree": 0}, "on_each_pair's_order": {"disagree": 0}, "mean_difference": -0.59, "mean_absolute_difference_as_percent_of_the_mean_size": 14.8, "mean_absolute_difference_in_changes_between_members_as_percent_of_their_mean_size": 21.9}}}, {"quantity": "the mean of the two charges' relaxation energies, in eV", "methods_and_checks": ["DFT, in supercells of 120 to 224 sites, with the screened hybrid HSE06, r²SCAN with 1/ε∞ of exact exchange (DD-r²SCAN), the middle-range hybrid HISS and plain r²SCAN. Each has its own band edges and its own curves, along the line between the two charges' minima. A small v is a vacancy. These missed their lab check: 20 in HSE06, mostly in GaN, were too large by 0.17 eV on average (53% of their mean), as an offset and not a factor, though changes within a host were good to 28%."], "members": [{"member": "(+1/0)", "note": "Its own record has further notes.", "HSE06": 1.39, "DD-r²SCAN": 1.47, "HISS": 1.68, "r²SCAN": 1.24}, {"member": "(0/-1)", "HSE06": 0.6, "DD-r²SCAN": 0.6, "HISS": 0.64, "r²SCAN": 0.51}], "agreement": {"margin": 0.03, "all methods": {"on_each_member's_sign": {"agree": 2, "disagree": 0}, "on_each_pair's_order": {"disagree": 0}}, "DD-r²SCAN against HSE06": {"on_each_member's_sign": {"agree": 2, "disagree": 0}, "on_each_pair's_order": {"disagree": 0}, "mean_difference": 0.04, "mean_absolute_difference_as_percent_of_the_mean_size": 4.0, "mean_absolute_difference_in_changes_between_members_as_percent_of_their_mean_size": 10.1}, "HISS against HSE06": {"on_each_member's_sign": {"agree": 2, "disagree": 0}, "on_each_pair's_order": {"disagree": 0}, "mean_difference": 0.165, "mean_absolute_difference_as_percent_of_the_mean_size": 16.6, "mean_absolute_difference_in_changes_between_members_as_percent_of_their_mean_size": 31.6}, "r²SCAN against HSE06": {"on_each_member's_sign": {"agree": 2, "disagree": 0}, "on_each_pair's_order": {"disagree": 0}, "mean_difference": -0.12, "mean_absolute_difference_as_percent_of_the_mean_size": 12.1, "mean_absolute_difference_in_changes_between_members_as_percent_of_their_mean_size": 7.6}}}, {"quantity": "the classical barrier to capturing an electron, in eV, where the level is in the gap and the curves give one under 2.5", "methods_and_checks": ["DFT, in supercells of 120 to 224 sites, with the screened hybrid HSE06, r²SCAN with 1/ε∞ of exact exchange (DD-r²SCAN), the middle-range hybrid HISS and plain r²SCAN. Each has its own band edges and its own curves, along the line between the two charges' minima. A small v is a vacancy. These missed their lab check: half of 16 in HSE06 were 0.12 to 2.3 eV where the measured activation energy is under 0.09, so a high one doesn't show that the real capture is slow."], "members": [{"member": "(+1/0)", "note": "Its own record has further notes. HSE06's and HISS's rest on an extended curve.", "HSE06": 0.0, "HISS": 0.0}, {"member": "(0/-1)", "r²SCAN": 0.02}]}]}